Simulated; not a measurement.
{"formula": "CrN", "space_group": "P6_3/mmc", "property": "phonon-limited electrical resistivity", "method": {"name": "An attempt at harmonic phonons and their coupling to the electrons by linear response in r²SCAN, without spin–orbit coupling, and then at the Boltzmann equation, whose result our own script scales to the converged plasma energy", "program": "dft", "known_error": "In our tests it gave 0.35 to 1.6 times the measured resistivities of 37 compounds, and typically 0.85 times."}, "notes": ["Spin fluctuations are left out, and if they are strong here they would add to the resistivity.", "The remaining notes are on the crystal's structure and ground state.", "r²SCAN can give a metal moments that are too large, or that the real one lacks, and can choose the wrong order."], "caution": "Some of these results are doubtful; see the notes after them.", "values": {"resistivity_300K_microohm_cm": null}, "structure": {"cell": {"a": 2.819, "c": 10.211}, "sites": [["Cr", "2a", 0, 0, 0], ["Cr", "2b", 0, 0, 0.25], ["N", "4f", "1/3", "2/3", 0.1231]], "relaxed_in": "r²SCAN", "starting_structure": "a guess, made by putting other elements into another crystal's structure, and relaxing or resizing it with learned potentials"}, "ground_state": {"method": "r²SCAN", "program": "dft", "energy_above_hull_meV_per_atom": 223, "magnetic_order": "antiferromagnetic"}, "notes_on_the_results": {"notes": ["No value is given. The ground state has moments, which a run in PBEsol didn't keep, and this calculation is of the crystal without them.", "The run for the linear response has 5.9 times as many states at the Fermi level as the ground state's, so its coupling could be that of another state. Relaxed again, its volume is 9.5% smaller and its cell's proportions change by 6%. The run's numbers follow all the same. They may be far off.", "The DFT code relaxed the crystal again in r²SCAN, where its volume is 9.5% smaller and its cell's proportions change by 6%. Linear response gave its harmonic phonons and their coupling to the electrons, on a mesh that stands for a supercell 13 Å wide. The electrons' smearing of 0.4 eV, with which the phonons were calculated, can hide a weak charge-density wave. For the sums over the Fermi surface, the phonons and their coupling were interpolated onto a much denser mesh.", "By the Boltzmann equation, phonons give a perfect crystal 24.1 μΩ cm at 300 K, as the inverse of its mean conductivity. It is 22.1 in the plane of a and b, and 29.3 along c.", "Carriers, in r²SCAN: a plasma energy of 5.15 eV, 0.70 states per eV per atom at the Fermi level, and a root mean square speed of 0.34 × 10⁶ m/s. The plasma energy is a root mean square over directions. It is 5.45 in the plane of a and b, and 4.48 along c. The density of states is averaged over much less than 0.1 eV, and a mean over that range differs from it.", "Scattering: λ = 0.62, and λ_tr = 0.72 with each collision counted by how much it turns the current. Half of λ_tr comes from phonons under 29.7 meV. The lifetime, by Drude's formula, is 7.68 fs.", "In μΩ cm, the resistivity is 1207 λ_tr over the square of the plasma energy in eV, times 0.82 for how fully 300 K excites the phonons, and times 0.90 for the rest: the current favours the states that scatter least, and the bands change within kT of the Fermi level. With only the temperature and the phonons' excitation changed, as in Ziman's formula, it rises by 0.454% per K at 300 K, and falls to 1.61 μΩ cm at 77 K, where that formula errs high. Half of the resistivity at 77 K comes from phonons under 23.7 meV.", "The mean free path, weighted by the current, is 3.11 nm. A square wire 8 nm wide along a, the best of three directions at right angles, would have 27.8 μΩ cm, if its walls scatter every electron diffusely. Wires in other directions may differ: in our two tests on cubic metals, they gave up to 7% more in NiAl, and about twice as much in ReO₃.", "By Drude's formula, the resistivity is scaled from the plasma energy on the Fermi surface's mesh to the converged one. The mean free path isn't scaled, and its change with the mesh isn't given. With an eighth of the points on the mesh for the Fermi surface, the resistivity comes out within 1%, and the wire's differs by under 1%. The full mesh's density of states is within 3% of the converged one. The phonons' own mesh wasn't refined. At q = (0.5, 0, 0) and q = (0.5, 0, 0.5) in the reciprocal axes of the cell that is given, where a distortion would double the primitive cell, the phonons are merely interpolated, so an instability there could be missed.", "The remaining notes are on the crystal's structure and ground state.", "The crystal lies 223 meV per atom above another structure of this formula, a measured one (COD 9016422) in space group Fm-3m.", "In its magnetic order, a distortion strains the crystal by up to 2.6% and shifts atoms by up to 0.04 Å, which is averaged out in the structure that is given.", "The ground state's bands, in r²SCAN, touch or overlap only slightly, and that functional can close a real gap."]}, "run_times": {"this_property": ["r²SCAN single point, 2 runs (8 atoms): 4 s (192 k-points) and 9 s (1,620 k-points) on 4 vCPUs (AMD EPYC).", "r²SCAN relaxation (8 atoms, 676 k-points, 7 steps): 13 s on 4 vCPUs (AMD EPYC).", "r²SCAN DFPT electron–phonon coupling with its ground state, Boltzmann resistivity and Eliashberg equations (8 atoms, 400 k-points, 50-point q-mesh, 10,800-point fine k- and q-mesh): 21 min on 60 vCPUs (AMD EPYC).", "Together these used 21 vCPU-hours."]}}